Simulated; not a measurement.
{"formula": "Ta3Sn", "space_group": "Pm-3n", "property": "vacancy", "of": {"defect": "Ta vacancy", "charge": 0}, "method": {"name": "r²SCAN supercell, relaxed in a fixed cell", "program": "dft", "known_error": "In 25 pure metals the vacancy's energy was 0.3 eV from the measured one on average and up to 1.1 eV off; no alloy or metallic compound was checked, and of magnetic compounds only two oxides, whose O vacancies were 0.3 and 0.9 eV too high."}, "notes": ["It is in a supercell of 64 atoms that repeats every 10.6 Å.", "In the compound the chemical potential of Ta is at most its element's, and wherever it is lower, the vacancy costs less by as much.", "The values leave out spin–orbit coupling."], "values": {"formation_energy_with_its_atom_put_in_its_element_eV": 2.24, "the_same_with_no_atom_moved_eV": 2.44, "element_as": "bcc Ta (space group Im-3m)", "change_of_net_moment_muB": 0.0}, "structure": {"cell": {"a": 5.293}, "sites": [["Ta", "6c", 0.25, 0, 0.5], ["Sn", "2a", 0, 0, 0]], "relaxed_in": "r²SCAN", "starting_structure": "a measured one from the Crystallography Open Database"}, "ground_state": {"method": "r²SCAN", "program": "dft", "energy_above_hull_meV_per_atom": 0, "magnetic_order": "none"}, "notes_on_the_results": {"notes": ["Relaxing moves the nearest atoms: 2 Ta by 0.09 Å inwards on average; 4 Sn by 0.04 Å inwards on average.", "A learned potential (PET-OMat) gave DFT its first guess, and found no other low minimum by pushing the atoms around this vacancy."]}, "run_times": {"this_property": ["The learned potential PET-OMat, relaxations of a supercell with a vacancy (63 atoms, 1 defect position): 27 s on 16 vCPUs (AMD EPYC).", "r²SCAN relaxation in a fixed cell, 2 runs (3×3×3 k-mesh): 3.1 min (63 atoms, 4 steps) and 6.4 min (64 atoms, 3 steps) on 16 vCPUs (AMD EPYC).", "r²SCAN single point, 4 runs (63 atoms): from 35 s (3×3×3 k-mesh) to 2.8 min (3×3×3 k-mesh, spin-polarised) on 16 vCPUs (AMD EPYC), summing to 8.3 min.", "r²SCAN single point, 2 runs (8 atoms): 4 s (6×6×6 k-mesh) and 7 s (1,024 k-points) on 4 vCPUs (AMD EPYC).", "Together these used 4.9 vCPU-hours.", "Its runs, timed or not, include those on the perfect crystal, but not any shared ones behind its element's energy."]}}